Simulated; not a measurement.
{"formula": "Hf3ZrN3", "space_group": "I-43m", "property": "band gap", "method": {"name": "HSE06, without phonons or spin–orbit coupling", "program": "dft", "known_error": "In our tests HSE06 left no gap in two magnets that are measured to have one of about 1 eV or more."}, "notes": ["The calculation keeps the crystal's symmetry, so it could miss a gap that needs orbitals or charges to order, or atoms to pair."], "caution": "The crystal's structure or ground state is in some doubt; see the notes after the results.", "values": {"band_gap_eV": 0.0}, "structure": {"cell": {"a": 9.082}, "sites": [["Hf", "24g", 0.1258, 0.1258, 0.3799], ["Zr", "8c", 0.3729, 0.3729, 0.3729], ["N", "24g", 0.1245, 0.1245, 0.6208]], "relaxed_in": "r²SCAN", "starting_structure": "a calculated one from the Alexandria database"}, "ground_state": {"method": "r²SCAN", "program": "dft", "energy_above_hull_meV_per_atom": 68, "band_gap_eV": 0.0, "band_gap_with_spin_orbit_eV": 0.0, "magnetic_order": "ferromagnetic", "kind_of_order_is_decided_in_this_method": false}, "notes_on_the_results": {"notes": ["Neither spin has a gap at the Fermi level in HSE06.", "The remaining notes are on the crystal's structure and ground state.", "The magnetic order is undecided, since a rougher run with opposed spins, which are slight within the atomic spheres, ended near or below parallel spins and wasn't followed up. DFT often gives a metal weak moments that the real one lacks, so this one's may not be real."]}, "run_times": {"this_property": ["HSE06 single point with band energies (28 atoms, 4×4×4 k-mesh, bands at 6 k-points, spin-polarised): 18 min on 32 vCPUs (Intel Xeon)."]}}